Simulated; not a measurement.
{"formula": "FeCo", "space_group": "Fd-3m", "property": "lattice thermal conductivity", "of": {"temperature_K": 300}, "method": {"name": "the phonons' Boltzmann equation with three-phonon, four-phonon and isotope scattering but none by electrons or spins, and wave-like tunnelling between branches, on forces from r²SCAN", "program": "The DFT code, phono3py 4.13 and FourPhonon 1.3, with our own scripts for the force constants", "known_error": "In our test on six metals, against the lattice's part in published calculations that have the electrons' scattering, three came within 15% and three were about 2 to 4 times too high, and four carbides and nitrides that we checked for their high values were 4 to 9 times too high."}, "notes": ["The conductivity is the ordered model's. Scattering by disorder is left out, so the disordered alloy's may be several times lower, above all where it mixes unlike masses.", "The conductivity is a mean over directions, for the perfect lattice as it is at 0 K, whether or not that survives to this temperature.", "The force constants were fitted to the forces in 72 randomly displaced supercells, without the long-range forces of Born charges, which need a gap.", "The forces are those of the ferromagnetic state that was calculated, at 0 K. Heat that the spins carry is left out, and so is their scattering of phonons. That scattering would lower the lattice's part, above all where the spins are disordered.", "In r²SCAN the crystal has no gap, or one of under 0.1 eV. Heat that electrons carry, which is most of a good metal's, is left out, and so is their scattering of phonons. In our test, InAs, InSb and black phosphorus, whose calculated gaps are under 0.1 eV, came within 13% of their measured conductivities. Cu, TiC and θ-TaN came within 15% of the lattice's part in published calculations that have that scattering, but W was 4 times as high. Al was about 2 to 3.5 times as high as published even without it. TiN, HfN, TaC and NbC, which were checked for their high values, were 4 to 9 times as high as published lattice parts.", "The strongest bonds set the cubic forces' share, which says little of a loosely held atom.", "The carriers' medians are weighted by the heat that each mode carries, and that of the free path needn't be the product of the other two. These medians follow whichever modes still carry the heat, so more scattering can raise them.", "Branches are counted from the lowest at each wavevector.", "The phonons' mesh has 3,375 wavevectors, and a listed mode's share of the heat is that of all its equivalent wavevectors together. The modes nearest Γ also stand for the longer waves that the mesh misses, so their shares, and those of the lowest frequencies, depend on the mesh. The four-phonon rates are sampled at random, so the lifetime and share of a mode that is scattered mostly that way can be far off.", "Tunnelling between branches is in the conductivity, and is left out of the shares of the heat and of the medians. Tunnelling isn't calculated again for any figure in grains, with one isotope or without four-phonon scattering.", "The grains' walls are taken to scatter every phonon.", "The heat capacity and the diffusivity too are the vibrations' alone.", "The supercells' electrons are smeared by 0.2 eV, which weakens any anomaly that comes from the Fermi surface.", "Wavevectors q are in the reciprocal axes of the conventional cell.", "The remaining notes are on the crystal's structure and ground state.", "r²SCAN puts the magnetic metals Cr, Fe and Co too low in energy beside many of their compounds, so one that has been made can seem unstable, most of all where that element is among its competing phases.", "r²SCAN can give a metal moments that are too large, or that the real one lacks, and can choose the wrong order."], "caution": "Some of these results are doubtful; see the notes after them.", "structure": {"origin_choice": 2, "cell": {"a": 5.663}, "sites": [["Fe", "8a", 0.125, 0.125, 0.125], ["Co", "8b", 0.375, 0.375, 0.375]], "relaxed_in": "r²SCAN", "starting_structure": "an ordered model of a disordered alloy, made by putting other elements into a structure from the Materials Project or the Crystallography Open Database and relaxing it with the learned potential PET-OMat"}, "values": {"conductivity_W_per_m_K": 71, "isotopically_pure_conductivity_W_per_m_K": 73, "conductivity_in_100_nm_grains_W_per_m_K": 45, "lattice_thermal_diffusivity_mm2_per_s": 22, "isochoric_heat_capacity_MJ_per_m3_K": 3.3, "heat_carriers": {"median_free_path_nm": 47, "median_speed_km_per_s": 2.9, "median_lifetime_ps": 16, "percent_of_heat_capacity_that_carries_half_the_heat": 12}, "frequency_below_which_heat_is_carried_cm-1": {"50%": 184, "90%": 241}, "percent_of_heat_by_frequency_cm-1": {"0 to 50": 6, "50 to 100": 7, "100 to 150": 17, "150 to 200": 29, "200 to 250": 34, "250 to 300": 5}, "percent_of_heat_by_branch": {"1": 16, "2": 16, "3": 23, "4": 6, "5": 10, "6": 8, "7 to 12": 20}, "modes_that_carry_the_most_heat": [{"branch": 3, "at": "q = (1/15, 1/15, 1/15)", "equivalent_wavevectors": 8, "frequency_cm-1": 45, "speed_km_per_s": 6.6, "lifetime_ps": 56, "percent_of_heat": 1.3}, {"branch": 3, "at": "q = (1/3, 1/5, 1/15)", "equivalent_wavevectors": 48, "frequency_cm-1": 144, "speed_km_per_s": 5.8, "lifetime_ps": 14, "percent_of_heat": 1.2}, {"branch": 3, "at": "q = (2/5, 4/15, 2/15)", "equivalent_wavevectors": 48, "frequency_cm-1": 179, "speed_km_per_s": 5.1, "lifetime_ps": 19, "percent_of_heat": 1.2}, {"branch": 3, "at": "q = (2/15, 0, 0)", "equivalent_wavevectors": 6, "frequency_cm-1": 46, "speed_km_per_s": 5.8, "lifetime_ps": 92, "percent_of_heat": 1.2}, {"branch": 3, "at": "q = (7/15, 1/5, 1/15)", "equivalent_wavevectors": 48, "frequency_cm-1": 179, "speed_km_per_s": 5.2, "lifetime_ps": 18, "percent_of_heat": 1.2}, {"branch": 2, "at": "q = (1/15, 1/15, 1/15)", "equivalent_wavevectors": 8, "frequency_cm-1": 24, "speed_km_per_s": 3.5, "lifetime_ps": 130, "percent_of_heat": 0.9}, {"branch": 1, "at": "q = (1/15, 1/15, 1/15)", "equivalent_wavevectors": 8, "frequency_cm-1": 24, "speed_km_per_s": 3.5, "lifetime_ps": 130, "percent_of_heat": 0.9}, {"branch": 5, "at": "q = (7/15, 1/3, 1/15)", "equivalent_wavevectors": 48, "frequency_cm-1": 202, "speed_km_per_s": 4.6, "lifetime_ps": 16, "percent_of_heat": 0.9}], "heat_capacity_weighted_anharmonic_linewidth_percent_of_frequency": 0.25, "cubic_forces_at_classical_thermal_displacements_percent_of_harmonic": 12, "four_phonon_percent_of_heat_carrying_phonons_scattering": 21, "tunnelling_percent_of_conductivity": 1}, "ground_state": {"method": "r²SCAN", "program": "dft", "energy_above_hull_meV_per_atom": 120, "magnetic_order": "ferromagnetic"}, "notes_on_the_results": {"notes": ["Its phonons live so long that scattering by electrons, which is left out, may well dominate. So the conductivity may be several times too high, and fall too fast with temperature.", "The conductivity would be 46% higher without four-phonon scattering, and 18% lower in the relaxation-time approximation. The rise without four-phonon scattering is more than those collisions' share suggests, partly since it rests on modes with little other scattering, which are sampled coarsely.", "Our own correction for the longest sound waves, which phono3py's mesh samples poorly, gives 3% of the conductivity.", "A separate calculation of its harmonic spectrum, by frozen waves, found no imaginary mode at its own wavevectors.", "The remaining notes are on the crystal's structure and ground state.", "The crystal lies 120 meV per atom above another structure of this formula, a measured one (COD 9004229) in space group Pm-3m."]}, "run_times": {"this_property": ["Drawing of randomly displaced supercells: 1 s on 4 vCPUs (AMD EPYC).", "r²SCAN single point, 76 runs (spin-polarised): from 18 s (16 atoms, 100 k-points) to 2.2 min (24 atoms, 72 k-points) on 16 vCPUs, summing to 60 min.", "phono3py and FourPhonon, phonon Boltzmann transport with three-phonon scattering and randomly sampled four-phonon processes, after a fit of force constants to given forces (4 atoms, 3,375 three-phonon q-points): 1.9 min on 16 vCPUs (AMD EPYC).", "Together these used 17 vCPU-hours."]}}